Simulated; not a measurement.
{"formula": "BaAuGa", "space_group": "P2_13", "property": "surface energy and work function", "of": {"face": "(2 0 1)", "termination": "Au, with Au at 0.49 Å and BaGa at 0.83 Å beneath it as cut"}, "method": {"name": "r²SCAN on a slab", "program": "dft", "known_error": "In our r²SCAN tests, work functions were 0.2 eV too low on average and up to 0.7 (37 faces of 16 crystals), and five elements' mean surface energies within 21% of measurement; compounds' are untested."}, "notes": ["The surface stress is rough: in our test on one face of a metal, it went from 0.8 to 1.9 N/m with the mesh and the thickness.", "The cut breaks 7.4 Ba–Au (3.35 to 3.51 Å), 7.4 Ba–Ba (4.27 Å), 7.4 Ba–Ga (3.60 to 3.61 Å) and 3.7 Au–Ga (2.52 Å) bonds per nm², for the two new faces together.", "The slab is bare and stoichiometric. A learned potential (PET-OMat) chose its cut and starting positions, from which r²SCAN relaxed it. A reconstruction may have been missed, and no other thickness was tried.", "The values leave out spin–orbit coupling."], "values": {"surface_energy_J_per_m2": 0.72, "work_function_eV": 2.98, "tensile_surface_stress_averaged_over_directions_N_per_m": 0.0, "outer_atoms_move_out_from_slab_middle_A": {"Au": -0.92}}, "structure": {"cell": {"a": 6.969}, "sites": [["Ba", "4a", 0.1133, 0.1133, 0.1133], ["Au", "4a", 0.8359, 0.8359, 0.8359], ["Ga", "4a", 0.4119, 0.4119, 0.4119]], "relaxed_in": "r²SCAN", "starting_structure": "a calculated one from the Materials Cloud three-dimensional crystals database, as copied in the data set Massive Atomic Diversity", "slab": {"atoms": 48, "thickness_A": 12.5, "surface_cell": {"a": 6.97, "b": 15.58, "gamma": 90.0}}}, "ground_state": {"method": "r²SCAN", "program": "dft", "energy_above_hull_meV_per_atom": 0, "magnetic_order": "none"}, "run_times": {"this_property": ["The learned potential PET-OMat, first guess at the structure, which DFT may not use (12 atoms): 9 s on 4 vCPUs (AMD EPYC).", "The learned potential PET-OMat, screening and relaxations of candidate slabs, 3 runs (at most 112 atoms): from 47 s (1 face) to 3.3 min (9 faces) on 16 vCPUs, summing to 5.8 min.", "r²SCAN relaxation in a fixed cell, 4 runs (cell with vacuum): from 66 s (24 atoms, 36 k-points, 5 steps) to 2.4 min (48 atoms, 18 k-points, 6 steps) on 16 vCPUs (AMD EPYC), summing to 6.5 min.", "r²SCAN single point, 7 runs: from 48 s (12 atoms, 672 k-points) to 1.9 min (48 atoms, 32 k-points, cell with vacuum) on 16 vCPUs (AMD EPYC), summing to 7.9 min.", "Together these used 5.4 vCPU-hours.", "These runs were for 4 cuts of its faces together."]}}